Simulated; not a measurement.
{"material": "PdGe on 3C-SiC(110)", "family": "contacts to silicon carbide", "design": {"semiconductor": "3C-SiC", "face": "(110)", "contact": "PdGe"}, "name": "PdGe on 3C-SiC(110)", "semiconductor": "3C-SiC", "semiconductor_face": "(110)", "contact": "PdGe", "contact_structure": "MnP type", "contact_space_group": "Pnma", "spin": "none, so any magnetic order is left out", "terminating_element": null, "segregated_element": null, "method": "Periodic cells of alternating semiconductor and contact, each with two interfaces and its own orientation of the contact, which takes the strain. The learned potential PET-MAD chose each cell's endings and arrangement. Our DFT code then relaxed all but the semiconductor's middle in r²SCAN (PAW, 480 eV). A barrier joins r²SCAN's Fermi level to the bulk's HSE06 band edges through the electrostatic potential in that middle, with spin–orbit coupling in the valence edge. It and the interface energy are means of the cell's two interfaces. The interface energy is against the bulk semiconductor and the strained contact, whose strain energy is the learned potential's, at the chemical potentials given, which are in the middle of any range that is left free, and against the pure element for any added atoms. That with no reservoir has each cell at the potentials that favour it least, of those that the two crystals allow. A relaxation has settled once its forces are under 0.12 eV/Å and the next step promises under 0.03 eV, or once they are under 0.35 eV/Å and two steps have gained under 0.03 eV.", "check_against_measurements": {"summary": "This method failed its comparison with measurements on such contacts. Against 8 published barriers of cleanly laid or reacted contacts on bare 6H-SiC, it was 0.39 eV off (root mean square), and 0.18 eV too high on average. Seven more, on oxygen-covered 3C-SiC, were 0.71 eV too low. Over all 15, the difference between two contacts was 0.51 eV off, which is worse than the 0.41 eV of predicting none, and had the right sign in only 12 of 23 pairs that differ by 0.2 eV or more. Most compounds, and interface energies, are unchecked. The calculated gaps are 0.11 to 0.14 eV under the measured ones in Hara's thesis (Kyoto University). So these values are this method's, and aren't known to be a real contact's.", "properties": {}}, "notes": ["with one cell, the barrier is that of the arrangement found, and another search could give a different one", "every interface is clean and at 0 K; the search lets the outer 3 to 4 Å of each crystal mix, which for a reactive metal can take up most or all of the contact, as that may be only 11 Å thick", "the search is short and can miss the lowest arrangement, and the barriers have no image lowering or band bending", "the k-mesh is shifted to leave out the zone's centre, so states at a band's very edge aren't sampled; a negative barrier means that the Fermi level lies in the band, and its size is rough", "VASP supplied the band edges' small steps from the k-mesh to the true extrema, and the spin–orbit shift"], "electron_barrier_eV": 0.76, "hole_barrier_eV": 1.46, "hse06_band_gap_eV": 2.22, "interface_energy_J_per_m2": 2.15, "interface_energy_with_no_reservoir_J_per_m2": 2.58, "values_are": "means over the cells", "cells_without_a_result": 0, "barrier_standard_error_eV": 0.27, "barrier_standard_error_is": "from the 0.27 eV by which such a contact's cells usually scatter", "chemical_potentials_against_the_elements_eV": {"Si": -0.36, "C": -0.36, "Pd": -0.42, "Ge": -0.42}, "cells": [{"contact_face": "(100)", "contact_strains_percent": [5.1, -4.9], "area_angstrom2": 67.0, "formula": "C58Ge24Pd31Si60", "electron_barrier_eV": 0.76, "hole_barrier_eV": 1.46, "interface_energy_J_per_m2": 2.15, "k_mesh": [4, 4, 1], "largest_force_eV_per_angstrom": 0.078, "relaxation_settled": true, "thickest_mixed_layer_angstrom": 0.0, "contact_atoms": 55, "contact_atoms_over_3.6_angstrom_from_the_semiconductors": 35, "structure_from_the_learned_potential": {"lattice_angstrom": [[-6.157, 4.354, 0.0], [-3.079, -8.707, 0.0], [-2.027, 1.098, 32.096]], "species": ["Pd", "Pd", "Pd", "Pd", "Pd", "Pd", "Ge", "Ge", "Ge", "Ge", "Ge", "Ge", "Pd", "Pd", "Pd", "Pd", "Pd", "Pd", "Pd", "Si", "C", "C", "Si", "Si", "Si", "C", "Si", "C", "C", "Si", "Si", "Si", "C", "C", "Si", "C", "C", "Si", "Si", "C", "Si", "C", "Si", "C", "Si", "C", "Si", "C", "Si", "C", "Si", "C", "Si", "C", "Si", "C", "Si", "C", "Si", "C", "Si", "C", "Si", "C", "Si", "C", "Si", "C", "Si", "C", "Si", "C", "Si", "C", "Si", "C", "Si", "C", "Si", "C", "Si", "C", "Si", "C", "Si", "C", "Si", "C", "Si", "C", "Si", "C", "Si", "C", "Si", "C", "Si", "C", "Si", "C", "Si", "C", "Si", "C", "Si", "C", "Si", "C", "Si", "C", "Si", "C", "Si", "C", "Si", "C", "Si", "C", "C", "Si", "C", "C", "Si", "Si", "Si", "Si", "C", "C", "Si", "Si", "C", "C", "Si", "Si", "C", "C", "Si", "Pd", "Pd", "Pd", "Pd", "Pd", "Pd", "Ge", "Ge", "Ge", "Ge", "Ge", "Ge", "Pd", "Pd", "Pd", "Pd", "Pd", "Pd", "Ge", "Ge", "Ge", "Ge", "Ge", "Ge", "Pd", "Pd", "Pd", "Pd", "Pd", "Pd", "Ge", "Ge", "Ge", "Ge", "Ge", "Ge"], "cartesian_positions_angstrom": [[-8.674, -3.443, -13.284], [-2.381, -0.667, -13.224], [-5.86, 2.253, -13.236], [-5.983, -5.047, -13.229], [-5.631, -2.125, -13.15], [-2.962, -3.589, -13.093], [-4.752, -7.198, -12.171], [-7.885, -1.294, -12.153], [-4.512, -0.188, -12.014], [-1.519, -2.075, -11.297], [-7.928, -4.841, -11.311], [-4.749, -3.518, -11.083], [-5.754, -5.678, -10.529], [-5.345, 1.487, -10.553], [-6.083, -1.463, -10.474], [-2.846, -7.079, -10.385], [-2.617, 0.105, -10.309], [-2.468, -4.09, -10.16], [-6.326, 3.56, -9.124], [-1.771, -2.344, -8.502], [-3.1, -1.071, -8.477], [-3.057, -5.428, -8.44], [-4.557, 2.186, -8.421], [-4.572, -6.496, -8.42], [-4.626, -2.072, -8.425], [-6.119, -5.515, -8.393], [-7.723, -2.124, -8.358], [-6.186, -1.15, -8.367], [-4.607, -3.272, -6.965], [-6.141, -4.354, -6.967], [-3.073, -0.003, -6.957], [-6.164, 0.014, -6.948], [-1.534, 1.076, -6.916], [-4.627, 1.076, -6.922], [-3.084, -4.359, -6.926], [-7.689, -3.296, -6.909], [-1.547, -3.283, -6.906], [-3.079, -8.7, -6.91], [-4.619, -2.172, -5.396], [-6.153, -5.434, -5.396], [-4.609, 2.18, -5.387], [-6.158, -1.084, -5.394], [-1.546, -2.172, -5.388], [-3.082, -5.445, -5.384], [-4.62, -6.528, -5.38], [-3.08, -1.083, -5.396], [-7.693, -2.176, -5.378], [-6.158, 3.252, -5.391], [-3.079, 0.0, -3.848], [-4.618, -3.265, -3.848], [-6.157, -4.354, -3.848], [-4.618, 1.088, -3.848], [0.0, 0.0, -3.848], [-1.539, -3.265, -3.848], [-3.079, -4.354, -3.848], [-1.539, 1.088, -3.848], [-6.157, 0.0, -3.848], [-7.696, -3.265, -3.848], [-4.618, -6.531, -2.309], [-3.079, -1.088, -2.309], [-4.618, -2.177, -2.309], [-6.157, -5.442, -2.309], [-7.696, -2.177, -2.309], [-6.157, 3.265, -2.309], [-1.539, -2.177, -2.309], [-3.079, -5.442, -2.309], [-4.618, 2.177, -2.309], [-6.157, -1.088, -2.309], [-3.079, -4.354, -0.77], [-1.539, 1.088, -0.77], [-3.079, 0.0, -0.77], [-4.618, -3.265, -0.77], [-6.157, 0.0, -0.77], [-7.696, -3.265, -0.77], [0.0, 0.0, -0.77], [-1.539, -3.265, -0.77], [-6.157, -4.354, -0.77], [-4.618, 1.088, -0.77], [-1.539, -2.177, 0.77], [-3.079, -5.442, 0.77], [-4.618, -6.531, 0.77], [-3.079, -1.088, 0.77], [-4.618, 2.177, 0.77], [-6.157, -1.088, 0.77], [-7.696, -2.177, 0.77], [-6.157, 3.265, 0.77], [-4.618, -2.177, 0.77], [-6.157, -5.442, 0.77], [0.0, 0.0, 2.309], [-1.539, -3.265, 2.309], [-3.079, -4.354, 2.309], [-1.539, 1.088, 2.309], [-6.157, -4.354, 2.309], [-4.618, 1.088, 2.309], [-6.157, 0.0, 2.309], [-7.696, -3.265, 2.309], [-3.079, 0.0, 2.309], [-4.618, -3.265, 2.309], [-7.696, -2.177, 3.848], [-6.157, 3.265, 3.848], [-1.539, -2.177, 3.848], [-3.079, -5.442, 3.848], [-4.618, -2.177, 3.848], [-6.157, -5.442, 3.848], [-4.618, 2.177, 3.848], [-6.157, -1.088, 3.848], [-4.618, -6.531, 3.848], [-3.079, -1.088, 3.848], [-6.173, -0.014, 5.407], [-7.697, -3.279, 5.358], [0.005, -0.011, 5.382], [-1.524, -3.245, 5.409], [-3.079, -0.001, 5.392], [-4.624, -3.25, 5.395], [-6.156, -4.35, 5.389], [-4.628, 1.075, 5.407], [-3.073, -4.326, 5.373], [-1.535, 1.083, 5.381], [-3.088, -5.43, 6.892], [-4.612, -6.52, 6.915], [-6.172, -5.466, 6.912], [-3.056, -1.104, 6.928], [-7.794, -2.256, 6.929], [-4.633, -2.163, 6.96], [-1.504, -2.129, 6.97], [-4.609, 2.153, 6.981], [-6.105, 3.302, 6.971], [-6.224, -1.157, 6.991], [-8.976, -4.01, 8.301], [-3.089, -4.256, 8.334], [-4.658, -3.31, 8.393], [-4.554, 0.936, 8.415], [-6.175, 0.069, 8.411], [-2.926, 0.013, 8.447], [-4.529, -7.539, 8.463], [-1.537, -3.221, 8.484], [-5.97, -4.584, 8.538], [-1.886, -1.634, 10.126], [-4.872, -6.117, 10.188], [-7.629, -4.542, 10.228], [-1.803, -4.677, 10.328], [-4.797, 1.281, 10.49], [-4.484, -3.052, 10.502], [-2.598, -6.832, 11.127], [-5.666, -0.99, 11.18], [-2.639, 0.447, 11.279], [-5.694, -4.63, 12.027], [-5.88, 2.791, 11.996], [-2.652, -3.16, 12.134], [-4.454, -6.758, 13.047], [-7.563, -0.933, 13.112], [-7.9, -3.892, 13.098], [-4.586, 0.484, 13.139], [-1.877, -1.02, 13.158], [-4.909, -2.492, 13.188], [-6.768, -6.107, 14.149], [-6.752, 1.174, 14.21], [-3.662, -4.655, 14.219], [-3.673, -8.263, 14.884], [-3.728, -1.004, 14.952], [-6.769, -2.451, 14.949], [-1.455, -1.676, 16.004], [-4.507, -3.125, 16.047], [-7.633, -4.608, 15.99], [-4.9, -6.098, 15.957], [-4.874, 1.134, 16.023], [-1.795, -4.634, 16.043], [-2.601, 0.469, 17.046], [-5.751, -0.991, 17.154], [-2.648, -6.777, 17.068], [-5.725, 2.611, 17.85], [-2.648, -3.12, 17.888], [-5.774, -4.569, 17.792]]}, "structure_relaxed_in_r2scan": {"lattice_angstrom": [[-6.157, 4.354, 0.0], [-3.079, -8.707, 0.0], [-2.016, 1.112, 32.117]], "species": ["Pd", "Pd", "Pd", "Pd", "Pd", "Pd", "Ge", "Ge", "Ge", "Ge", "Ge", "Ge", "Pd", "Pd", "Pd", "Pd", "Pd", "Pd", "Pd", "Si", "C", "C", "Si", "Si", "Si", "C", "Si", "C", "C", "Si", "Si", "Si", "C", "C", "Si", "C", "C", "Si", "Si", "C", "Si", "C", "Si", "C", "Si", "C", "Si", "C", "Si", "C", "Si", "C", "Si", "C", "Si", "C", "Si", "C", "Si", "C", "Si", "C", "Si", "C", "Si", "C", "Si", "C", "Si", "C", "Si", "C", "Si", "C", "Si", "C", "Si", "C", "Si", "C", "Si", "C", "Si", "C", "Si", "C", "Si", "C", "Si", "C", "Si", "C", "Si", "C", "Si", "C", "Si", "C", "Si", "C", "Si", "C", "Si", "C", "Si", "C", "Si", "C", "Si", "C", "Si", "C", "Si", "C", "Si", "C", "Si", "C", "C", "Si", "C", "C", "Si", "Si", "Si", "Si", "C", "C", "Si", "Si", "C", "C", "Si", "Si", "C", "C", "Si", "Pd", "Pd", "Pd", "Pd", "Pd", "Pd", "Ge", "Ge", "Ge", "Ge", "Ge", "Ge", "Pd", "Pd", "Pd", "Pd", "Pd", "Pd", "Ge", "Ge", "Ge", "Ge", "Ge", "Ge", "Pd", "Pd", "Pd", "Pd", "Pd", "Pd", "Ge", "Ge", "Ge", "Ge", "Ge", "Ge"], "cartesian_positions_angstrom": [[-8.712, -3.451, -13.295], [-2.418, -0.67, -13.19], [-5.905, 2.219, -13.233], [-5.964, -5.059, -13.22], [-5.575, -2.125, -13.132], [-2.899, -3.58, -13.082], [-4.759, -7.181, -12.148], [-7.85, -1.308, -12.171], [-4.55, -0.096, -12.073], [-1.532, -2.048, -11.273], [-7.941, -4.842, -11.324], [-4.717, -3.458, -11.014], [-5.747, -5.609, -10.52], [-5.397, 1.457, -10.516], [-6.076, -1.378, -10.467], [-2.788, -7.078, -10.381], [-2.657, 0.185, -10.244], [-2.47, -4.115, -10.188], [-6.325, 3.563, -9.12], [-1.765, -2.342, -8.519], [-3.085, -1.068, -8.459], [-3.066, -5.448, -8.419], [-4.548, 2.174, -8.429], [-4.584, -6.531, -8.412], [-4.613, -2.076, -8.443], [-6.113, -5.52, -8.381], [-7.728, -2.147, -8.358], [-6.186, -1.174, -8.365], [-4.603, -3.266, -6.964], [-6.136, -4.352, -6.962], [-3.071, -0.007, -6.941], [-6.166, 0.008, -6.951], [-1.534, 1.065, -6.897], [-4.628, 1.073, -6.923], [-3.083, -4.354, -6.931], [-7.686, -3.303, -6.897], [-1.543, -3.279, -6.918], [-3.072, -8.715, -6.904], [-4.619, -2.168, -5.399], [-6.153, -5.435, -5.391], [-4.612, 2.178, -5.387], [-6.158, -1.083, -5.394], [-1.543, -2.174, -5.39], [-3.08, -5.445, -5.384], [-4.621, -6.525, -5.378], [-3.081, -1.086, -5.384], [-7.691, -2.173, -5.379], [-6.155, 3.249, -5.381], [-3.079, 0.0, -3.848], [-4.618, -3.265, -3.848], [-6.157, -4.354, -3.848], [-4.618, 1.088, -3.848], [0.0, 0.0, -3.848], [-1.539, -3.265, -3.848], [-3.079, -4.354, -3.848], [-1.539, 1.088, -3.848], [-6.157, 0.0, -3.848], [-7.696, -3.265, -3.848], [-4.618, -6.531, -2.309], [-3.079, -1.088, -2.309], [-4.618, -2.177, -2.309], [-6.157, -5.442, -2.309], [-7.696, -2.177, -2.309], [-6.157, 3.265, -2.309], [-1.539, -2.177, -2.309], [-3.079, -5.442, -2.309], [-4.618, 2.177, -2.309], [-6.157, -1.088, -2.309], [-3.079, -4.354, -0.77], [-1.539, 1.088, -0.77], [-3.079, 0.0, -0.77], [-4.618, -3.265, -0.77], [-6.157, 0.0, -0.77], [-7.696, -3.265, -0.77], [0.0, 0.0, -0.77], [-1.539, -3.265, -0.77], [-6.157, -4.354, -0.77], [-4.618, 1.088, -0.77], [-1.539, -2.177, 0.77], [-3.079, -5.442, 0.77], [-4.618, -6.531, 0.77], [-3.079, -1.088, 0.77], [-4.618, 2.177, 0.77], [-6.157, -1.088, 0.77], [-7.696, -2.177, 0.77], [-6.157, 3.265, 0.77], [-4.618, -2.177, 0.77], [-6.157, -5.442, 0.77], [0.0, 0.0, 2.309], [-1.539, -3.265, 2.309], [-3.079, -4.354, 2.309], [-1.539, 1.088, 2.309], [-6.157, -4.354, 2.309], [-4.618, 1.088, 2.309], [-6.157, 0.0, 2.309], [-7.696, -3.265, 2.309], [-3.079, 0.0, 2.309], [-4.618, -3.265, 2.309], [-7.696, -2.177, 3.848], [-6.157, 3.265, 3.848], [-1.539, -2.177, 3.848], [-3.079, -5.442, 3.848], [-4.618, -2.177, 3.848], [-6.157, -5.442, 3.848], [-4.618, 2.177, 3.848], [-6.157, -1.088, 3.848], [-4.618, -6.531, 3.848], [-3.079, -1.088, 3.848], [-6.179, -0.011, 5.402], [-7.7, -3.278, 5.348], [0.008, -0.013, 5.383], [-1.527, -3.242, 5.414], [-3.081, -0.001, 5.396], [-4.625, -3.247, 5.389], [-6.16, -4.346, 5.386], [-4.631, 1.074, 5.404], [-3.078, -4.322, 5.375], [-1.536, 1.079, 5.379], [-3.1, -5.427, 6.884], [-4.615, -6.524, 6.908], [-6.174, -5.468, 6.905], [-3.062, -1.099, 6.939], [-7.805, -2.258, 6.924], [-4.637, -2.159, 6.95], [-1.511, -2.126, 6.978], [-4.615, 2.156, 6.968], [-6.106, 3.308, 6.975], [-6.231, -1.16, 6.979], [-8.96, -4.02, 8.335], [-3.13, -4.281, 8.351], [-4.683, -3.31, 8.368], [-4.565, 0.929, 8.394], [-6.178, 0.068, 8.384], [-2.932, 0.019, 8.474], [-4.523, -7.537, 8.462], [-1.552, -3.235, 8.495], [-5.965, -4.606, 8.541], [-1.824, -1.693, 10.145], [-4.802, -6.094, 10.158], [-7.585, -4.535, 10.245], [-1.814, -4.686, 10.306], [-4.814, 1.302, 10.454], [-4.502, -3.047, 10.482], [-2.598, -6.845, 11.128], [-5.67, -0.97, 11.186], [-2.645, 0.44, 11.237], [-5.68, -4.645, 12.04], [-5.836, 2.773, 12.019], [-2.64, -3.147, 12.117], [-4.514, -6.782, 13.038], [-7.562, -0.918, 13.094], [-7.894, -3.883, 13.079], [-4.557, 0.521, 13.135], [-1.826, -1.012, 13.128], [-4.894, -2.478, 13.162], [-6.75, -6.085, 14.204], [-6.753, 1.184, 14.24], [-3.656, -4.669, 14.211], [-3.666, -8.251, 14.899], [-3.715, -1.008, 14.944], [-6.769, -2.428, 14.934], [-1.445, -1.679, 16.044], [-4.55, -3.155, 16.015], [-7.608, -4.582, 16.004], [-4.852, -6.072, 15.989], [-4.86, 1.15, 16.024], [-1.794, -4.637, 16.046], [-2.604, 0.473, 17.055], [-5.72, -0.995, 17.15], [-2.635, -6.771, 17.115], [-5.712, 2.637, 17.832], [-2.657, -3.129, 17.849], [-5.755, -4.557, 17.821]]}}], "notes_on_the_results": {"notes": ["the search could add or remove atoms at the chemical potentials given, as if from a reservoir, and the interface energy includes what that gained; had the two crystals been their only source, with pure elements left over, the same cells would give 2.58 J/m², or less if those elements reacted in turn"]}, "run_times": ["structure search with the learned potential PET-MAD (173 atoms): 826 s on 16 vCPUs (AMD EPYC).", "r²SCAN relaxation in our DFT code (173 atoms): 119 s on 16 vCPUs (Intel Xeon).", "r²SCAN single point in our DFT code (173 atoms): 651 s on 16 vCPUs (Intel Xeon)."]}